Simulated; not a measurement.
{"formula": "MgHg2S3", "space_group": "Cmc2_1", "property": "point defect", "of": {"defect": "Al on Mg's site"}, "method": {"name": "HSE06 supercell at one k-point, with the atoms held where r²SCAN+rVV10 left them after a search in PBEsol, and corrected for its size", "program": "VASP 6.6.1, with our DFT code for the band gap and the permittivities, and pydefect 0.10.1 for the correction"}, "notes": ["Charges from +1 to −1 were calculated, in a supercell of 48 atoms whose images lie 9.8 Å apart. There, at one mean-value k-point, away from Γ, VASP relaxed nine defect structures with PBEsol, and then, with r²SCAN+rVV10, the best at each charge that the defect held. A relaxation stops, often at its first step in the second functional, once it is predicted to gain under 4 meV more in the first or 8 meV in the second, and that gain is counted. One that runs out of steps may have up to 50 meV left. The size correction (after Kumagai and Oba) uses a static permittivity of 12.3 to 14.3 by axis.", "Only the nearest neighbours are listed, so longer bonds may be left out.", "A shallow level's depth isn't the hybrid's own, since the model takes its mass and permittivity from the study in r²SCAN.", "The remaining notes are on the crystal's structure and ground state.", "Without spin–orbit coupling, a narrow gap in r²SCAN+rVV10 of a compound of Sb, Te, Hg or Tl can be too wide as well as too narrow."], "caution": "Some of these results are doubtful; see the notes after them.", "structure": {"cell": {"a": 12.297, "b": 7.113, "c": 6.719}, "sites": [["Mg", "4a", 0, 0.1656, 0], ["Hg", "8b", 0.1652, 0.3282, 0.4989], ["S", "4a", 0, 0.1514, 0.3625], ["S", "8b", 0.1608, 0.3306, 0.8799]], "relaxed_in": "r²SCAN+rVV10", "starting_structure": "a calculated one from the Alexandria database"}, "values": {"host_band_gap_eV": 1.75, "stable_charges": [1, 0], "transition_levels": [{"charges": "+1/0", "above_valence_band_eV": 1.74, "below_conduction_band_eV": 0.01, "kind": "shallow donor"}]}, "ground_state": {"method": "r²SCAN+rVV10", "program": "our DFT code", "energy_above_hull_meV_per_atom": 53, "magnetic_order": "none"}, "notes_on_the_results": {"notes": ["VASP then ran HSE06 on two of the defect's structures and on the perfect cell, with the atoms held. Those are the states that were stable in r²SCAN or might become so, and the hybrid hasn't tested any other charge. The valence-band top is the perfect cell's highest level, moved by r²SCAN's step from its k-point to the true top, and the gap of 1.8 eV is HSE06's by our DFT code. These values leave out spin–orbit coupling, which narrows the ground state's gap by 0.03 eV.", "As the Fermi level rises through the gap, the defect's charge goes from +1 to 0. (+1/0) is shallow: no deeper state of its electron was found, and a hydrogen-like model with a calculated band mass of 0.16 free-electron masses binds it by roughly 0.013 eV. No negative state was found to be stable in the gap.", "Counting from the valence-band top, the study from r²SCAN+rVV10's energies, in the same gap, has (+1/0) shallow, about 0.013 eV from the conduction-band bottom by a hydrogen-like model.", "At a charge of +1, it has 4 S at 2.28 Å, where Mg had 4 S at 2.44 Å.", "In HSE06 some of the charge is in a band at a charge of 0, so that state is left out.", "At a charge of −1 the extra electrons spread widely from each of the search's usual starting structures that settled in PBEsol, whose conduction band lies too low. So three distorted starting structures were relaxed again at a k-point where that band lies 0.89 eV higher. The lowest structure that kept those electrons localised wasn't the best at that charge back at the usual k-point. A DX centre isn't ruled out.", "These further numbers aren't settled. A state at a charge of 0 isn't counted, since some of the charge is in a band. If it is counted, then by HSE06's own states, at +1 and 0, (+1/0) lies 0.60 eV inside the conduction band. The energy of so spread an electron depends on the cell. At its one k-point, the perfect crystal's lowest empty level lies 0.90 eV above the conduction-band bottom, and the electron gains up to 0.11 eV by exchange with itself."], "on_the_method": {"known_error": "Twenty donors' levels were 0.13 eV from measured ones on average, but the eight deeper than 0.1 eV were 0.3 off and the worst 1.2."}}, "run_times": {"this_property": ["Our DFT code, r²SCAN single point, 2 runs (12 atoms): 12 s (36 k-points) and 14 s (128 k-points) on 4 vCPUs (AMD EPYC).", "Our DFT code, r²SCAN single point with band energies, 2 runs (12 atoms, 36 k-points): 11 s (bands at 4 k-points) and 29 s (bands at 57 k-points) on 4 vCPUs (AMD EPYC).", "Our DFT code, HSE06 single point (12 atoms, 64 k-points): 79 s on 16 vCPUs (AMD EPYC).", "Our DFT code, r²SCAN single point with band energies (12 atoms, 64 k-points, bands at 4 k-points): 18 s on 4 vCPUs (AMD EPYC).", "Our DFT code, r²SCAN DFPT Γ-point phonons, permittivity and Born charges with their ground state (12 atoms, 96 k-points, 288-point k-mesh for the density and further k-points of its own for the field's response): 2.7 min on 16 vCPUs (AMD EPYC).", "pydefect, finite-size charge corrections, 10 runs: 2 to 3 s each on 4 vCPUs, summing to 22 s.", "Its runs, timed or not, include those on the perfect crystal, and the semilocal search for the defect's structures."]}}